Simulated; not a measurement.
{"formula": "Ti3Si0.5As0.5", "space_group": "P4_2/n", "property": "random alloy", "of": {"alloy": "Ti3Si1-xAsx", "x": 0.5}, "method": {"name": "r²SCAN on a special quasirandom cell of 64 atoms, at 0 K and without the entropy of mixing", "program": "The DFT code, and icet 4.0 for the arrangement", "known_error": "We have no test on such alloys, and in our tests on eight alloys of two metals, the mixing energy missed the measured or fitted one by 17 meV per atom on average, and by 48 in Cu–Au."}, "notes": ["In our tests on metals, r²SCAN made strong magnets' moments 14% too large on average, and gave moments to many that have no magnetic order, which can also shift a mixing energy.", "The distances are means over each shared site's 9 nearest atoms."], "structure": {"origin_choice": 2, "cell": {"a": 10.136, "c": 5.1}, "sites": [["Ti", "8g", 0.0341, 0.569, 0.2461], ["Ti", "8g", 0.1071, 0.2208, 0.0324], ["Ti", "8g", 0.1431, 0.6677, 0.7154], [{"Si": 0.5, "As": 0.5}, "8g", 0.0453, 0.2074, 0.5367]], "relaxed_in": "r²SCAN", "starting_structure": "one between the relaxed Ti3Si and Ti3As, both begun in the structure of Ti3Si, which is a calculated one from the Materials Project"}, "values": {"mixing_energy_meV_per_atom": -4.6, "interaction_parameter_eV_per_shared_site": -0.073, "formation_energy_eV_per_atom": -0.638, "net_spin_moment_μB_per_atom": null, "mean_sizes_of_spin_moments_in_atomic_spheres_μB": {"Ti": 0.29}, "density_g_per_cm3": 4.95, "volume_Å3_per_atom": 16.37, "volume_above_vegards_law_percent": -0.1, "mean_nearest_neighbour_distances_Å": {"Ti–Si": 2.61, "Ti–As": 2.63}}, "ground_state": {"method": "r²SCAN", "program": "dft", "energy_above_hull_meV_per_atom": 0}, "notes_on_the_results": {"notes": ["Among measured and predicted phases the hull is of Ti6SiAs2 (P-62m), Ti and Ti2Si (I4/mcm), and lies 5 meV per atom below the end members in this structure, from which the mixing energy is taken.", "The mixing energy takes the end members on the cell's own k-points, and would be −4.6 meV per atom with them on their usual meshes. In our tests on small cells of metals, the k-points left errors of up to 4 meV per atom in the mixing energy.", "The cell's spins were started in the antiferromagnetic order that was found for Ti3Si. No other start was tried, so a lower state may exist, and a real alloy's spins may be disordered. The mixing energy is taken from each end member's own lowest state, which for Ti3As is antiferromagnetic.", "The structure is the supercell's average, in Ti3Si's symmetry, and the atoms lie up to 0.05 Å from its sites. A learned potential took the relaxation's first steps, and DFT finished it.", "The formation energy is relative to ω-Ti (lower in r²SCAN than its usual form), black As (not its usual form) and diamond Si.", "The cell's net moment of 0.01 μB per atom doesn't count as a value, since it may depend on this one arrangement, and on how its spins were started."]}, "run_times": {"this_property": ["The learned potential PET-MAD, first guess at the structure, which DFT may not use, 2 runs (32 atoms): 13 to 19 s each on 4 vCPUs (AMD EPYC).", "r²SCAN single point, 29 runs (32 atoms): from 26 s (72 k-points, light settings) to 9.3 min (72 k-points, spin-polarised, light settings) on 4 vCPUs, summing to 1.9 h.", "r²SCAN single point, 8 runs: from 6 s (32 atoms, 64 k-points, light settings) to 2.0 min (32 atoms, 72 k-points, spin-polarised, light settings) on 16 vCPUs, summing to 5.4 min.", "r²SCAN single point, 4 runs (spin-polarised): from 4 s (64 atoms, 32 k-points, light settings) to 5 s (32 atoms, 180 k-points) on one H100 GPU, summing to 17 s.", "r²SCAN relaxation (32 atoms, 72 k-points, 5 steps): 21 s on 16 vCPUs (Intel Xeon).", "r²SCAN relaxation, 3 runs (32 atoms, 72 k-points, spin-polarised, 6 steps): 6 s each on one H100 GPU, summing to 18 s.", "r²SCAN single point, 26 runs (32 atoms, 72 k-points, spin-polarised, light settings): 2.6 to 70 min each on 4 vCPUs, summing to 11 h.", "r²SCAN single point, 4 runs (32 atoms, 72 k-points, spin-polarised, light settings): 54 s to 13 min each on 16 vCPUs, summing to 27 min.", "r²SCAN single point, 9 runs (32 atoms, 72 k-points, spin-polarised, light settings): 5.4 to 6.4 min each on 32 vCPUs (AMD EPYC), summing to 54 min.", "r²SCAN single point, 8 runs (32 atoms, 72 k-points, spin-polarised, light settings): 13 s to 2.9 min each on one H100 GPU, summing to 15 min.", "r²SCAN single point, with its SCF unconverged, 12 runs (32 atoms, 72 k-points, spin-polarised, light settings): 28 min to 1.9 h each on 4 vCPUs, summing to 14 h.", "r²SCAN single point, with its SCF unconverged (32 atoms, 72 k-points, spin-polarised, light settings): 8.2 min on 16 vCPUs (AMD EPYC).", "r²SCAN single point with band energies (32 atoms, 180 k-points, bands at 83 k-points, spin-polarised): 2.4 min on 16 vCPUs (AMD EPYC).", "r²SCAN single point, 22 runs: from 12 s (32 atoms, 64 k-points, light settings) to 22 min (64 atoms, 120 k-points, spin-polarised) on 16 vCPUs (Intel Xeon), summing to 52 min.", "r²SCAN relaxation, 4 runs (5 steps): from 38 s (32 atoms, 72 k-points) to 28 min (64 atoms, 48 k-points, spin-polarised) on 16 vCPUs (Intel Xeon), summing to 34 min.", "r²SCAN single point with band energies (32 atoms, 180 k-points, bands at 153 k-points, spin-polarised): 5.5 min on 16 vCPUs (Intel Xeon).", "The learned potential PET-OMat, relaxations of the shaken end members, with the choice of their supercell (64 atoms): 32 s on 4 vCPUs (AMD EPYC).", "icet and the learned potential PET-OMat, search for a special quasirandom structure, and its relaxation to start DFT from (64 atoms): 38 s on 4 vCPUs (AMD EPYC).", "Together these used 173 vCPU-hours and 15 min of an H100.", "Its runs, timed or not, include those on its pure end members."]}}